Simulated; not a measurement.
{"formula": "La6AgIn2", "space_group": "P-62m", "property": "magnetic ground state among collinear orders", "method": {"name": "r²SCAN", "program": "dft", "known_error": "On metals with no moment on V to Ni or in an f shell in our tests, it told rightly whether a magnet has a net moment or is an antiferromagnet in 4 of 7, gave moments to 7 of 18 that have no magnetic order, and made weak magnets' moments several times too large. Its competing phases and elements may have used any of our builds. Put on one zero, their energies agreed within 0.13 meV per atom in nine of ten, but about one magnetic run in fifty ended in another state."}, "notes": ["The moments are spins alone, and a site's is that within a sphere whose radius is about 0.4 of its atom's shortest bond.", "A label such as La1 counts that element's sites, in the structure's order.", "r²SCAN can give a metal moments that are too large, or that the real one lacks, and can choose the wrong order."], "caution": "Some of these results are doubtful; see the notes after them.", "structure": {"cell": {"a": 9.307, "c": 3.934}, "sites": [["La", "3f", 0.4006, 0, 0], ["La", "3g", 0.7368, 0, 0.5], ["Ag", "1a", 0, 0, 0], ["In", "2d", "1/3", "2/3", 0.5]], "relaxed_in": "r²SCAN", "starting_structure": "a calculated one from the Alexandria database"}, "values": {"magnetic_order": "ferrimagnetic", "kind_of_order_is_decided_in_this_method": false, "net_moment_μB_per_formula_unit": 0.81, "magnetisation_T": 0.032, "site_moments_μB": {"La1": [0.14, -0.1], "La2": [0.17, -0.01]}, "spin_polarisation_at_fermi_level_percent": -2, "list_of_orders": [{"order": "parallel spins (0.2 μB on La)", "energy_meV_per_magnetic_atom": 0}, {"order": "parallel spins on La2 with La1 opposed", "energy_meV_per_magnetic_atom": 1.7}, {"order": "spins opposed in 2/3 of the La1–La2 pairs at 3.68 Å", "energy_meV_per_magnetic_atom": 6.3}, {"order": "parallel spins", "energy_meV_per_magnetic_atom": 12.1}]}, "ground_state": {"method": "r²SCAN", "program": "dft", "energy_above_hull_meV_per_atom": 42}, "notes_on_the_results": {"notes": ["By their coarse meshes of k-points, the list's energies can be several meV off.", "The polarisation is averaged over about 0.1 eV, and is negative since it favours the minority spin.", "The magnetic order is undecided, since a rougher run with opposed spins, which are slight within the atomic spheres, ended near or below parallel spins and wasn't followed up. The values are for the lowest of the other states. Spins are opposed in all of the La1–La2 pairs at 3.70 Å and in none at 3.83 Å.", "No state is clearly lower than this one, of those found from 13 collinear starts. The list's distances and energies, per magnetic atom, are from rougher runs with fewer k-points, on the structure relaxed from parallel spins. With the two compared states relaxed and with the full k-points, the best other state whose large spins aren't parallel lies 5.7 meV per magnetic atom higher. The list leaves out the state without moments, which lies at +28. One rougher run, whose opposed spins are slight within the atomic spheres, ended 1.1 meV per magnetic atom above parallel spins, and isn't counted among the other states. So parallel spins may lead by less or not at all. The atoms that count as magnetic here are 2/3 of the La.", "In its magnetic order, a distortion shifts atoms by up to 0.03 Å, which is averaged out in the structure that is given."]}}